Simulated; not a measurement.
{"material": "amorphous SiO₂/largely crystalline HfO₂ with an oxide layer of 75% Na and 25% Ta", "family": "dipole layers between amorphous silica and largely crystalline hafnia", "design": {"dopant": "Na", "codopant": "Ta", "share": 25}, "added_cations_1e14_per_cm2": {"Na": 5.44, "Ta": 1.81}, "method": "Learned potentials made this structure. NEP89 quenched the two films, and PET-MAD relaxed them, and then, with every mass set to 25 u, melted the middle of the stack at 5000 K, held it at 3200 K for 4.5 ps, cooled it to 1400 K in 9 ps and then to 100 K, and relaxed it. r²SCAN at 500 eV (PAW, Γ point, dipole correction) then relaxed it for up to 12 steps, towards 0.12 eV/Å. Atoms tagged 0 stayed where the potentials put them, and those tagged 2 moved as one body. The undoped stacks' and crystalline oxides' values were calculated beforehand in the DFT code, with the same PAW files. A threshold shift is the vacuum step of a blank, which is the same stack with a layer of HfO₂, less this stack's.", "check_against_measurements": "This method missed its check: for six elements, differences between mean shifts were 0.32 V off, where 0.25 was allowed and predicting no change gives 0.44. That supports a large change's direction, and not its size. The other quantities are unchecked. No measured shift was compared for Na.", "limits": "There is no silicon channel, gate metal or fixed charge, and the layer was put at the interface by hand. The potentials have no explicit long-range electrostatics. PET-MAD's energies favour large dipoles more than r²SCAN's do, so it probably exaggerates differences between layers. The slab's free faces can set its gap. The melt's height is fixed by an assumed volume for each oxide, which the added thickness mostly repeats.", "note": "This is one small glass. Its step scatters from glass to glass by 0.6 to 1.2 V, depending on the layer, so only the mean of many is a prediction. A state's shares are as the DFT code divides it among the atoms, and another division would give other shares.", "zero_of_the_shifts": "The blank only adds HfO₂ to HfO₂, which should shift nothing, yet its vacuum step lies 0.26 ± 0.05 V from that of the stack with no layer, for an unknown cause. So the zero of these shifts is unsure by about that much, and those from the blank were mostly more negative than the measured ones.", "threshold_shift_of_all_cells_V": {"mean": -1.334, "standard_error": 0.088, "cells": 127, "mean_from_the_stack_with_no_layer": -1.066}, "r2SCAN": {"vacuum_step_hafnia_less_silica_eV": -0.375, "slab_gap_eV": 4.074, "highest_filled_state_shares": {"Si": 0.0, "O": 0.95, "Hf": 0.05, "Na": 0.0, "Ta": 0.0}, "lowest_empty_state_shares": {"Si": 0.02, "O": 0.4, "Hf": 0.14, "Na": 0.08, "Ta": 0.35}, "threshold_shift_V": -1.557, "largest_force_left_eV_per_angstrom": 0.12, "dopants": {"Na": {"effective_coordination_number": 3.7, "oxygen_bond_angstrom": 2.375, "share_of_its_oxygens_on_Si": 0.57, "share_of_its_oxygens_on_Hf": 0.52}, "Ta": {"effective_coordination_number": 5.25, "oxygen_bond_angstrom": 1.949, "share_of_its_oxygens_on_Si": 0.09, "share_of_its_oxygens_on_Hf": 0.82}}, "Si_O_Si_bridges": 45, "oxygens_on_one_Si": 6, "O_O_bonds": 0}, "structure_from_the_learned_potentials": {"cell_angstrom": [10.5, 10.5, 29.0], "elements": "Si O O O O Si Si O O O Si O Si O O Si Si O Si Si O O O O O O O Si O O Si O O O O O O O Si O Si Si O O Si O Si O O O O Si O O O O Si O O O Si O O Si O O Si O O Si Si Si O Hf Hf O O O O O O O O Hf O Hf O O O O O Hf O Hf O Hf O O O O O Hf Hf O O Hf Hf O O O O O Hf Hf O O O O Hf Hf O O O O Hf Hf O O O O Hf Hf O O Hf Hf O Hf Hf O O O Hf O Na Na Na O O O O O Ta Na O Na Ta Na O O", "tags": "0000010110110111001010101011001011000011011001010110110111100001101001002212221211111122212121211221211122121112221111221221121112222221122122111111111111111111", "positions_angstrom": [[2.89, 8.423, 6.007], [7.888, 6.806, 6.355], [8.286, 2.009, 7.334], [9.665, 8.575, 5.859], [4.387, 8.602, 5.432], [8.555, 1.852, 14.505], [6.776, 9.222, 8.889], [4.204, 3.414, 9.982], [0.12, 4.622, 12.759], [8.072, 8.752, 8.025], [9.368, 10.474, 12.49], [0.249, 5.78, 10.436], [1.938, 3.24, 7.074], [7.271, 0.018, 9.674], [8.659, 6.523, 13.626], [9.152, 5.751, 10.153], [1.843, 8.073, 8.548], [3.144, 2.26, 6.595], [8.36, 7.511, 12.458], [1.388, 6.0, 6.549], [6.156, 2.039, 10.769], [4.971, 0.527, 5.842], [2.754, 8.813, 13.633], [1.742, 9.541, 5.65], [8.482, 4.598, 11.097], [8.966, 5.626, 8.544], [8.627, 7.143, 10.84], [9.377, 3.732, 12.161], [0.643, 9.047, 8.007], [0.4, 2.81, 6.77], [0.333, 1.497, 10.373], [2.182, 4.626, 6.311], [4.238, 7.656, 11.784], [8.596, 3.074, 13.39], [7.006, 9.18, 5.597], [5.868, 2.868, 6.286], [1.496, 6.551, 8.081], [10.315, 5.756, 6.252], [3.158, 7.381, 13.014], [6.161, 8.148, 9.945], [8.16, 8.385, 6.43], [6.677, 0.569, 11.084], [7.97, 0.609, 12.016], [10.125, 0.452, 6.379], [8.85, 5.644, 6.92], [1.954, 1.757, 10.483], [0.329, 9.528, 6.469], [1.925, 8.378, 10.082], [4.987, 1.571, 8.346], [10.051, 2.656, 11.142], [1.835, 6.572, 12.49], [9.874, 1.693, 7.351], [0.01, 0.178, 11.305], [5.513, 10.034, 11.593], [2.157, 7.042, 5.572], [6.757, 7.901, 12.517], [5.625, 8.384, 11.462], [2.233, 4.293, 11.228], [9.267, 8.882, 12.604], [5.635, 9.435, 7.762], [4.702, 1.822, 6.753], [6.578, 3.609, 8.648], [3.113, 8.473, 7.624], [1.149, 5.362, 11.713], [9.668, 0.701, 13.91], [1.97, 3.516, 8.659], [2.62, 3.236, 10.099], [10.328, 1.296, 8.836], [8.047, 4.34, 6.456], [5.508, 2.672, 9.436], [7.188, 3.207, 7.178], [5.518, 9.542, 6.148], [3.535, 2.158, 21.74], [0.034, 0.688, 23.134], [3.604, 8.413, 15.594], [7.03, 2.158, 21.745], [5.279, 4.646, 23.51], [5.285, 7.087, 23.561], [3.526, 8.882, 17.778], [5.286, 9.895, 23.506], [3.372, 6.411, 17.866], [5.257, 8.815, 19.837], [5.27, 7.518, 16.172], [3.559, 10.2, 19.374], [5.261, 0.832, 19.629], [0.01, 4.9, 19.425], [0.031, 4.686, 21.553], [0.029, 7.409, 21.748], [0.04, 9.937, 21.549], [8.812, 0.835, 19.513], [1.787, 9.892, 23.504], [5.433, 7.553, 18.151], [3.532, 4.687, 21.555], [3.508, 4.987, 19.433], [0.032, 2.161, 21.747], [7.057, 4.91, 19.404], [10.441, 8.841, 17.922], [3.532, 7.407, 21.751], [8.78, 4.646, 23.509], [8.814, 8.822, 19.951], [7.037, 7.405, 21.742], [1.785, 2.278, 18.37], [8.792, 7.543, 18.4], [1.721, 6.086, 19.63], [1.786, 1.834, 23.557], [3.535, 0.688, 23.132], [5.278, 2.327, 18.138], [8.778, 7.09, 23.568], [3.397, 3.676, 17.934], [4.412, 10.228, 15.346], [8.794, 3.533, 19.835], [3.538, 9.932, 21.55], [7.033, 5.939, 23.137], [8.781, 3.276, 22.036], [5.265, 3.547, 19.844], [7.141, 8.831, 17.991], [3.832, 6.628, 14.267], [0.097, 3.561, 17.937], [7.031, 0.69, 23.136], [8.782, 8.526, 22.033], [7.06, 3.598, 17.909], [1.78, 4.642, 23.509], [8.786, 9.898, 23.501], [1.73, 7.823, 16.208], [8.768, 2.31, 18.017], [1.782, 8.523, 22.033], [4.389, 1.856, 13.315], [1.795, 8.732, 19.734], [0.205, 1.046, 17.796], [5.28, 1.839, 23.563], [5.282, 3.278, 22.035], [5.285, 8.524, 22.034], [1.776, 7.084, 23.563], [7.033, 9.935, 21.552], [0.028, 5.938, 23.139], [7.02, 10.27, 19.396], [1.764, 3.556, 19.949], [1.783, 3.276, 22.033], [3.53, 5.937, 23.14], [7.178, 6.347, 17.873], [8.78, 1.838, 23.562], [7.034, 4.683, 21.554], [0.035, 10.227, 19.412], [6.975, 1.125, 17.822], [10.151, 8.74, 10.068], [0.282, 10.088, 16.009], [6.487, 6.577, 14.582], [0.029, 6.385, 17.84], [5.288, 6.038, 19.537], [3.461, 1.158, 17.903], [1.791, 0.803, 19.789], [8.816, 6.072, 19.771], [5.207, 1.326, 14.786], [0.051, 6.199, 14.845], [8.99, 2.281, 15.953], [3.941, 4.901, 16.002], [1.719, 7.493, 18.148], [2.745, 10.008, 11.551], [5.035, 2.671, 16.063], [7.099, 1.157, 14.461]]}, "structure_after_r2SCAN": {"cell_angstrom": [10.5, 10.5, 29.0], "elements": "Si O O O O Si Si O O O Si O Si O O Si Si O Si Si O O O O O O O Si O O Si O O O O O O O Si O Si Si O O Si O Si O O O O Si O O O O Si O O O Si O O Si O O Si O O Si Si Si O Hf Hf O O O O O O O O Hf O Hf O O O O O Hf O Hf O Hf O O O O O Hf Hf O O Hf Hf O O O O O Hf Hf O O O O Hf Hf O O O O Hf Hf O O O O Hf Hf O O Hf Hf O Hf Hf O O O Hf O Na Na Na O O O O O Ta Na O Na Ta Na O O", "tags": "0000010110110111001010101011001011000011011001010110110111100001101001002212221211111122212121211221211122121112221111221221121112222221122122111111111111111111", "positions_angstrom": [[2.89, 8.423, 6.007], [7.888, 6.806, 6.355], [8.286, 2.009, 7.334], [9.665, 8.575, 5.859], [4.387, 8.602, 5.432], [8.393, 1.986, 14.374], [6.776, 9.222, 8.889], [4.199, 3.439, 9.958], [0.08, 4.643, 12.698], [8.072, 8.752, 8.025], [9.335, 10.521, 12.5], [0.247, 5.812, 10.394], [1.938, 3.24, 7.074], [7.23, 0.049, 9.635], [8.69, 6.606, 13.677], [9.149, 5.829, 10.14], [1.843, 8.073, 8.548], [3.144, 2.26, 6.595], [8.389, 7.574, 12.491], [1.388, 6.0, 6.549], [6.142, 2.049, 10.767], [4.971, 0.527, 5.842], [2.761, 8.965, 13.349], [1.742, 9.541, 5.65], [8.429, 4.691, 11.041], [8.966, 5.626, 8.544], [8.676, 7.22, 10.866], [9.33, 3.8, 12.063], [0.643, 9.047, 8.007], [0.4, 2.81, 6.77], [0.317, 1.547, 10.367], [2.182, 4.626, 6.311], [4.296, 7.572, 11.724], [8.453, 3.116, 13.188], [7.006, 9.18, 5.597], [5.868, 2.868, 6.286], [1.496, 6.551, 8.081], [10.315, 5.756, 6.252], [3.126, 7.463, 12.892], [6.199, 8.133, 9.938], [8.16, 8.385, 6.43], [6.637, 0.567, 11.054], [7.92, 0.556, 11.987], [10.125, 0.452, 6.379], [8.85, 5.644, 6.92], [1.942, 1.788, 10.487], [0.329, 9.528, 6.469], [1.973, 8.4, 10.072], [4.987, 1.571, 8.346], [10.014, 2.752, 11.021], [1.808, 6.625, 12.416], [9.874, 1.693, 7.351], [-0.015, 0.267, 11.336], [5.464, 10.029, 11.54], [2.157, 7.042, 5.572], [6.799, 7.988, 12.517], [5.647, 8.374, 11.449], [2.227, 4.331, 11.214], [9.327, 8.93, 12.639], [5.635, 9.435, 7.762], [4.702, 1.822, 6.753], [6.578, 3.609, 8.648], [3.113, 8.473, 7.624], [1.128, 5.392, 11.685], [9.547, 0.814, 13.898], [1.97, 3.516, 8.659], [2.619, 3.261, 10.106], [10.328, 1.296, 8.836], [8.047, 4.34, 6.456], [5.502, 2.682, 9.435], [7.188, 3.207, 7.178], [5.518, 9.542, 6.148], [3.424, 2.627, 21.473], [-0.077, 1.157, 22.866], [3.461, 8.719, 15.362], [6.919, 2.627, 21.477], [5.168, 5.114, 23.243], [5.174, 7.556, 23.294], [3.282, 9.324, 17.527], [5.175, 10.364, 23.239], [3.332, 6.872, 17.606], [5.128, 9.273, 19.544], [5.226, 8.085, 15.931], [3.432, 10.655, 19.124], [5.145, 1.285, 19.376], [-0.101, 5.347, 19.149], [-0.08, 5.155, 21.286], [-0.082, 7.878, 21.48], [-0.072, 10.406, 21.282], [8.701, 1.287, 19.265], [1.676, 10.361, 23.237], [5.35, 7.991, 17.9], [3.421, 5.156, 21.287], [3.427, 5.438, 19.16], [-0.079, 2.63, 21.48], [6.958, 5.348, 19.132], [10.379, 9.265, 17.694], [3.422, 7.876, 21.483], [8.669, 5.114, 23.241], [8.721, 9.284, 19.684], [6.926, 7.874, 21.474], [1.675, 2.72, 18.123], [8.702, 7.985, 18.147], [1.625, 6.552, 19.336], [1.676, 2.303, 23.289], [3.424, 1.157, 22.864], [5.168, 2.749, 17.888], [8.667, 7.559, 23.3], [3.294, 4.116, 17.671], [4.069, 10.623, 15.122], [8.687, 3.998, 19.563], [3.428, 10.401, 21.282], [6.922, 6.408, 22.87], [8.67, 3.744, 21.768], [5.153, 4.004, 19.569], [7.057, 9.266, 17.751], [3.682, 6.813, 14.246], [-0.02, 4.002, 17.661], [6.92, 1.159, 22.868], [8.671, 8.994, 21.765], [6.944, 4.03, 17.635], [1.669, 5.111, 23.242], [8.675, 10.367, 23.233], [1.579, 8.17, 15.959], [8.655, 2.731, 17.785], [1.671, 8.992, 21.765], [4.285, 2.098, 13.037], [1.681, 9.2, 19.519], [0.108, 1.477, 17.557], [5.169, 2.308, 23.296], [5.17, 3.747, 21.768], [5.174, 8.992, 21.766], [1.665, 7.553, 23.295], [6.922, 10.404, 21.285], [-0.083, 6.407, 22.871], [6.909, 10.712, 19.141], [1.653, 4.037, 19.67], [1.672, 3.745, 21.766], [3.418, 6.406, 22.873], [7.086, 6.777, 17.553], [8.669, 2.307, 23.295], [6.923, 5.152, 21.286], [-0.068, 10.677, 19.169], [6.855, 1.548, 17.573], [10.285, 8.761, 10.234], [0.296, 10.48, 15.807], [6.753, 6.758, 14.966], [-0.098, 6.802, 17.572], [5.216, 6.487, 19.283], [3.346, 1.595, 17.653], [1.681, 1.276, 19.553], [8.696, 6.532, 19.509], [5.029, 1.61, 14.562], [0.032, 6.518, 15.086], [8.84, 2.577, 15.754], [3.779, 5.102, 15.692], [1.636, 7.96, 17.919], [2.88, 10.228, 11.475], [4.899, 3.015, 15.779], [6.931, 1.307, 14.336]]}, "run_times": ["melt and quench of 2 cells with the learned potential PET-MAD, 64 runs (160 atoms): 1,994 to 6,026 s each on 4 vCPUs (AMD EPYC, Intel Xeon).", "r²SCAN relaxation, 127 runs (160 atoms): 106 to 1,113 s each on 16 vCPUs (AMD EPYC, Intel Xeon).", "HSE06 single point, 4 runs (160 atoms): 590 to 739 s each on 16 vCPUs (AMD EPYC, Intel Xeon)."]}